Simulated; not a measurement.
{"formula": "Nb2O5", "space_group": "P-1", "property": "band gap", "method": {"name": "HSE06, without phonons or spin–orbit coupling, but for the values that name the coupling", "program": "dft", "known_error": "In our tests on 25 oxides of early transition metals to which it gave 2 to 4 eV, HSE06 missed the measured gap, mostly an edge of absorption, by 0.4 eV on average, and was usually too wide."}, "notes": ["Whether the gap is direct is left open, since the calculated cell is nearly 2 copies of a smaller one, whose bands it folds together."], "caution": "The crystal's structure or ground state is in some doubt; see the notes after the results.", "values": {"band_gap_eV": 3.76, "gap_type": null, "least_direct_gap_eV": null, "band_gap_with_spin_orbit_eV": 3.76}, "measured": ["Measured on Nb2O5 (phase not stated): band gap 3.49 eV (approximate).", "Measured on Nb2O5 (amorphous): band gap 3.4 eV.", "Measured on Nb2O5 (phase not stated): band gap 3.4 eV (approximate)."], "structure": {"cell": {"a": 7.657, "b": 11.3, "c": 11.412, "alpha": 88.01, "beta": 80.29, "gamma": 80.28}, "sites": [["Nb", "2i", 0.0787, 0.2078, 0.4395], ["Nb", "2i", 0.1426, 0.3186, 0.1158], ["Nb", "2i", 0.187, 0.4471, 0.8006], ["Nb", "2i", 0.1993, 0.8877, 0.3218], ["Nb", "2i", 0.2515, 0.9962, 0.9971], ["Nb", "2i", 0.2654, 0.4143, 0.5254], ["Nb", "2i", 0.3038, 0.1143, 0.6754], ["Nb", "2i", 0.3061, 0.5551, 0.2177], ["Nb", "2i", 0.3605, 0.672, 0.8936], ["Nb", "2i", 0.404, 0.791, 0.5643], ["O", "1a", 0, 0, 0], ["O", "1d", 0.5, 0, 0], ["O", "2i", 0.043, 0.3603, 0.5194], ["O", "2i", 0.0567, 0.1354, 0.6357], ["O", "2i", 0.0772, 0.5113, 0.1868], ["O", "2i", 0.0994, 0.2665, 0.2891], ["O", "2i", 0.1234, 0.6329, 0.8681], ["O", "2i", 0.1551, 0.0387, 0.3932], ["O", "2i", 0.1699, 0.3814, 0.9553], ["O", "2i", 0.1702, 0.8111, 0.5123], ["O", "2i", 0.1914, 0.1643, 0.0675], ["O", "2i", 0.2072, 0.5307, 0.6388], ["O", "2i", 0.2242, 0.9349, 0.1661], ["O", "2i", 0.2447, 0.3091, 0.7076], ["O", "2i", 0.2544, 0.7065, 0.2705], ["O", "2i", 0.2723, 0.0744, 0.8332], ["O", "2i", 0.2866, 0.4761, 0.3688], ["O", "2i", 0.3072, 0.834, 0.9343], ["O", "2i", 0.3273, 0.2068, 0.485], ["O", "2i", 0.3413, 0.609, 0.0431], ["O", "2i", 0.3676, 0.9644, 0.606], ["O", "2i", 0.3735, 0.3592, 0.1392], ["O", "2i", 0.3776, 0.7359, 0.7132], ["O", "2i", 0.4262, 0.492, 0.8108], ["O", "2i", 0.4458, 0.8583, 0.3605], ["O", "2i", 0.4821, 0.6384, 0.4833]], "relaxed_in": "r²SCAN", "starting_structure": "a calculated one from the Materials Project"}, "ground_state": {"method": "r²SCAN", "program": "dft", "energy_above_hull_meV_per_atom": 10, "band_gap_eV": 2.8, "magnetic_order": "none"}, "notes_on_the_results": {"notes": ["Spin–orbit coupling doesn't change the gap in r²SCAN on this structure, and so is taken not to change HSE06's.", "The remaining notes are on the crystal's structure and ground state.", "The crystal lies 10 meV per atom above another structure of this formula, a measured one (COD 1528678) in space group C2/c."]}, "run_times": {"this_property": ["HSE06 single point with band energies (70 atoms, 6 k-points, bands at 7 k-points): 67 s on 32 vCPUs (AMD EPYC).", "r²SCAN+SOC single point with band energies (70 atoms, 12 k-points, with a search for the band edges over many further k-points): 98 s on 16 vCPUs (AMD EPYC).", "Together these used 62 vCPU-minutes.", "Of these, the runs added for a study of the band edges with spin–orbit coupling (methods run: r²SCAN+SOC) used 26 vCPU-minutes.", "A calculation may also rest on runs that weren't added for it."]}}